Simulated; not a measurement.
{"formula": "Sr3In2P4", "space_group": "Pnnm", "property": "Seebeck coefficient against doping and temperature", "of": {"carriers": "holes"}, "method": {"name": "Boltzmann equation at a constant relaxation time, on r²SCAN's bands with spin–orbit coupling and without rVV10", "program": "The DFT code and BoltzTraP2 26.3.1", "known_error": "In our only tests with gaps over 1 eV in r²SCAN, on three oxides and TiCoSb, whose gaps reach 2.2 eV, it fell short of all 14 measured coefficients, typically by a third. Our checks add no k-points between the lines that a note describes, so a value can occasionally be off by several times what they show, above all where many bands cross near an edge, as in a supercell."}, "notes": ["Each mass is that of one parabolic band with as many holes and the same conductivity or Seebeck coefficient. Those are of the holes alone, and count the undoped crystal's own among them.", "The values without an axis are for grains of all orientations side by side.", "While one sign of carrier conducts, the coefficient depends on how the relaxation time changes with energy, and not on its length. The second set of values has scattering in proportion to the density of states, which in doped crystals missed measurements by more, nearly always falling short, and sometimes had the wrong sign.", "Doping only moves the Fermi level in the static crystal's bands, which is crude at 10²¹ per cm³. Phonon drag and polarons are left out, and whether the crystal can be so doped or so heated isn't calculated."], "caution": "Some of these results are doubtful; see the notes after them.", "values": {"net_doping_per_cm3": [1e+18, 1e+19, 1e+20, 1e+21], "seebeck_coefficient_microvolt_per_K": {"300 K": [445, 255, 114, 42], "600 K": [570, 375, 198, 76], "900 K": [608, 445, 257, 106]}, "seebeck_coefficient_with_scattering_by_density_of_states_microvolt_per_K": {"300 K": [371, 182, 47, 6], "600 K": [478, 283, 110, 19], "900 K": [443, 349, 164, 40]}, "seebeck_coefficient_by_axis_microvolt_per_K": {"a": {"300 K": [523, 335, 166, 55], "600 K": [635, 437, 242, 90], "900 K": [658, 489, 294, 120]}, "b": {"300 K": [453, 262, 111, null], "600 K": [561, 364, 182, null], "900 K": [606, 421, 230, null]}, "c": {"300 K": [431, 241, 102, 45], "600 K": [558, 363, 190, 82], "900 K": [591, 441, 255, 111]}}, "conductivity_over_relaxation_time_1e18_per_ohm_m_s": {"300 K": [0.057, 0.55, 4.5, 27], "600 K": [0.044, 0.43, 3.9, 26], "900 K": [0.036, 0.35, 3.3, 24]}, "conductivity_over_relaxation_time_by_axis_1e18_per_ohm_m_s": {"a": {"300 K": [0.014, 0.14, 2.1, 21], "600 K": [0.02, 0.2, 2.2, 20], "900 K": [0.021, 0.2, 2.1, 19]}, "b": {"300 K": [0.045, 0.44, 3.8, null], "600 K": [0.035, 0.34, 3.1, null], "900 K": [0.026, 0.26, 2.4, null]}, "c": {"300 K": [0.11, 1.1, 7.7, 44], "600 K": [0.076, 0.75, 6.5, 42], "900 K": [0.062, 0.59, 5.5, 40]}}, "undoped_seebeck_coefficient_microvolt_per_K": {"600 K": -300, "900 K": -219}, "undoped_seebeck_coefficient_with_scattering_by_density_of_states_microvolt_per_K": {"600 K": -710, "900 K": -458}, "undoped_seebeck_coefficient_by_axis_microvolt_per_K": {"a": {"600 K": -415, "900 K": -98}, "b": {"600 K": null, "900 K": null}, "c": {"600 K": -378, "900 K": -336}}, "undoped_conductivity_over_relaxation_time_1e18_per_ohm_m_s": {"600 K": 0.0002, "900 K": 0.011}, "undoped_conductivity_over_relaxation_time_by_axis_1e18_per_ohm_m_s": {"a": {"600 K": 0.00012, "900 K": 0.0058}, "b": {"600 K": 0.00011, "900 K": 0.0047}, "c": {"600 K": 0.00038, "900 K": 0.023}}, "undoped_carriers_of_each_sign_per_cm3": {"600 K": 1600000000000000.0, "900 K": 1.1e+17}, "fermi_level_below_the_valence_band_top_eV": {"300 K": [-0.07, 0.0, 0.09, 0.29], "600 K": [-0.21, -0.08, 0.05, 0.27], "900 K": [-0.38, -0.2, -0.01, 0.25]}, "conductivity_mass_in_electron_masses": {"300 K": [0.5, 0.52, 0.62, 1.0], "600 K": [0.65, 0.65, 0.72, 1.1], "900 K": [0.8, 0.81, 0.85, 1.2]}, "seebeck_mass_in_electron_masses": {"300 K": [0.68, 0.71, 0.91, 1.4], "600 K": [0.91, 0.92, 1.0, 1.3], "900 K": [1.1, 1.1, 1.1, 1.3]}, "highest_power_factor_over_relaxation_time_1e10_W_per_m_K2_s": {"300 K": 6.1, "600 K": 18, "900 K": 29}, "doping_at_that_power_factor_per_cm3": {"300 K": 2e+20, "600 K": 3e+20, "900 K": 5e+20}, "seebeck_coefficient_at_that_power_factor_microvolt_per_K": {"300 K": 96, "600 K": 128, "900 K": 148}, "with_a_coefficient_of_at_least_100_microvolt_per_K": {"highest_power_factor_over_relaxation_time_1e10_W_per_m_K2_s": {"300 K": 6.1}, "doping_at_that_power_factor_per_cm3": {"300 K": 1e+20}, "seebeck_coefficient_at_that_power_factor_microvolt_per_K": {"300 K": 101}}, "gap_of_these_bands_eV": 1.0}, "structure": {"cell": {"a": 6.849, "b": 16.289, "c": 4.297}, "sites": [["Sr", "2a", 0, 0, 0], ["Sr", "4g", 0.2883, 0.1985, 0], ["In", "4g", 0.1341, 0.4146, 0], ["P", "4g", 0.2388, 0.5676, 0], ["P", "4g", 0.2453, 0.8339, 0]], "relaxed_in": "r²SCAN+rVV10", "starting_structure": "a calculated one from the Materials Project"}, "ground_state": {"method": "r²SCAN+rVV10", "program": "dft", "energy_above_hull_meV_per_atom": 0, "magnetic_order": "none"}, "notes_on_the_results": {"notes": ["The undoped crystal's own electrons and holes change the coefficient by 10 μV/K or more up to 10¹⁸ per cm³ at 900 K, and the second set's often at heavier doping and lower temperature too. Those values hang on the gap, and on giving electrons and holes the same relaxation time. r²SCAN usually makes a gap too narrow. HSE06 gives these bands a gap of 1.33 eV.", "The bands have a gap of 1.00 eV, against a gap of 1.01 eV without spin–orbit coupling.", "The sums count the calculated bands' states within 1.2 eV of the band edges, with BoltzTraP2's limit on the Fermi function's argument (fd._FD_XMAX) set to 60. For the second set, our script finds the mean squared velocity at each energy in bins of 0.005 meV, on up to eight randomly shifted k-meshes.", "BoltzTraP2 interpolated the bands from 355 k-points that symmetry leaves distinct, and misses further points near the edges by about 2 meV. The crystal's lattice planes lie up to 16.3 Å apart, so each k-point near a band edge was put on a line of 16 across the zone, at right angles to those planes. As a check, the sums were repeated with lines of half as many, and with a Fourier series that is smoother from one line to the next, each time with other random shifts. That changes the given tables of Seebeck coefficients and conductivities by 5% or less, with a coefficient's size taken as at least 86 μV/K and at most 500. Any that it changes by over 5%, or doesn't give, is null, as is an axis's coefficient wherever its conductivity is. So is any mass or power factor that rests on one, or itself changes by over 10%, or whose best doping isn't settled.", "The undoped values hang on the gap, and the coefficient above all on the assumption that electrons and holes have the same relaxation time. At 600 K they hold only for a perfect crystal, since a real one's defects can outnumber so few carriers. At 300 K so few carriers cross the gap that they aren't given.", "The highest power factor is sought among the dopings of 10¹⁷ to 10²¹ per cm³ that give the coefficient the carriers' own sign, and leave the Fermi level within 0.5 eV of the gap. At 300 K its coefficient is under 100 μV/K in size, so the carriers' own conduction of heat would leave a poor thermoelectric.", "The remaining notes are on the crystal's structure and ground state.", "Learned potentials relaxed some other structures of this formula and put them higher, and DFT didn't calculate them, so one may still be lower.", "At its size, the gap in r²SCAN+rVV10 is typically 20 to 40% too narrow, by our tests, and can be under half the real one."]}, "run_times": {"this_property": ["r²SCAN single point, 2 runs (18 atoms): 14 s (24 k-points) and 25 s (84 k-points) on 4 vCPUs (AMD EPYC).", "r²SCAN single point with band energies (18 atoms, 24 k-points, bands at 44 k-points): 10 s on 16 vCPUs (AMD EPYC).", "r²SCAN single point with band energies (18 atoms, 24 k-points, bands at 4 k-points): 10 s on 4 vCPUs (AMD EPYC).", "r²SCAN+SOC single point with band energies, 5 runs (18 atoms, 24 k-points): from 20 s (bands at 9 k-points) to 5.0 min (bands at 231 k-points) on 16 vCPUs, summing to 7.7 min.", "BoltzTraP2, band interpolation and Boltzmann transport, 3 runs (18 atoms, 14 bands): from 12 s to 17 s (both of those: 355 irreducible k-points) on 4 vCPUs (Intel Xeon), summing to 44 s.", "Together these used 2.2 vCPU-hours."]}}